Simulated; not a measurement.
{"property": "hyperfine couplings of a paramagnetic defect, as ESR and ENDOR would see them", "host": "zinc-blende GaAs", "formula": "GaAs", "defect": "Ga on a site of As next to Se on a site of As", "symbol": "Ga_As–Se_As", "charge": 0, "spin_S": "1/2", "method": "Every coupling is calculated by DFT, and not measured, in the plane-wave PAW program VASP 6.6.1 (a patched build), with the tensors as in Szász, Hornos, Marsman and Gali (Phys. Rev. B 88, 075202). Each is under its method's name: the screened hybrid HSE06; DD-PBE0, an unscreened hybrid with a share of 1/ε∞ = 0.086 of exact exchange (with ε∞ from r²SCAN in our DFT code); the meta-GGA r²SCAN; or the GGA PBEsol. With less exact exchange a trapped carrier tends to spread further. The cell has 216 sites, on r²SCAN's lattice from our DFT code, with one mean-value k-point, a cutoff of 280 eV and the PAW files As_GW, Ga_GW and Se_GW. The starting structure and the spin came from an earlier search over sites, shapes and spins, in r²SCAN and HSE06 in our DFT code. HSE06 relaxed it at that spin, aiming at forces under 0.05 eV/Å. Each method was then made self-consistent at that one structure and spin, from HSE06's orbitals. To show the one k-point's error, which is probably smaller in the hybrids, PBEsol was also run on a 2×2×2 Monkhorst–Pack mesh. It leaves out the frozen core's polarisation at As, Ga and Se. No quadrupole coupling is given for Ga, as the field gradient there depends too much on the PAW file or on spin–orbit coupling. The calculation is scalar-relativistic, with no spin–orbit coupling, and so has no g shift and no orbital term. It has no vibrations either. Nuclear spins, moments and abundances are from EasySpin's table, after Stone (IAEA INDC(NDS)-0658 and 0650).", "lab_check": "For nuclei other than transition-metal guests' own, the method passed its check against 73 measured couplings of 45 centres: HSE06's median error in a coupling's size was 7%, with 65 within 30%. DD-PBE0's was 7%, r²SCAN's 10% and PBEsol's 19%. HSE06's median error in 16 measured quadrupole couplings' sizes was 8%, and 58 of 71 centres had the point group of their source's model. Signs weren't checked, and many of the measured values were read from abstracts or from others' tables. Another 8 measured centres have no finished calculation.", "known_error": "In tests in HSE06 on a few centres, the largest coupling of the atom with the most spin changed by up to 7% in a cell twice as large (5 centres, in SiC, AlN, Si₃N₄ and HfO₂), by up to 3% with a higher cutoff and finer grids (9 centres), and by under 1% when relaxed further (10). In the first two of those tests, weaker couplings changed by up to 11% and 6%. All of those were at the Γ point. For five more centres in smaller cells of InGaZnO₄, In₂O₃ and ZnO, three of them at a mean-value point, the higher cutoff and finer grids changed none by over 4%. In narrower gaps the spin reaches further, and the errors are larger: for Se⁺ in Si, in PBEsol, 512 sites on a mesh changed the nearest Si's coupling by about 20%, and a weaker one by over a factor of two. Each PAW file was tested on a few small radicals or free ions, against all-electron X2C in PySCF in the same functional, with the coupling's operator by our own code. Each isotope below has VASP's error in a for the worst test with s-like spin, and for the worst with pure p or d spin, whose a comes from polarisation alone, where there was such a test. Those errors are percentages of the all-electron HSE06 value, and a positive one lies on the side away from zero. With p or d spin, much of r²SCAN's and PBEsol's difference from HSE06 in a is this error in the core's treatment, so b and the atoms' spins compare the functionals more fairly. The field gradients weren't tested in that way. Quadrupole couplings of B, Zn, Ga, Ge and In may be somewhat off. Searching 61 defects again, with three times the random moves, found a lower state at 7 of their 183 stable charges (4%).", "definitions": "Couplings are for H = S·A·I, with the state's whole spin S, and include the sign of the isotope's magnetic moment. The isotropic part a is the contact term. The axial part b is half of the dipolar principal value of largest size, so an axial tensor has a + 2b along its axis and a − b across it. At g = 2, 28.0 MHz splits a line by 1 mT. Vzz is the electric field gradient's principal value of largest size, and η is |Vxx − Vyy|/|Vzz|. In the methods other than HSE06, b and Vzz are from the principal values whose axes lie nearest to HSE06's. An atom's spin is the net spin, in electrons, of all the space that is nearer to it than to any other atom, so a vacancy's is shared among its neighbours. The parts by angular momentum are those within its PAW sphere, which misses much of a diffuse orbital and can take in some of a neighbour's. Places are in Å from the defect's middle. They and the axes are in the Cartesian frame of the primitive cell below. A small v is a vacancy.", "notes": ["In PBEsol on the mesh a level is partly filled, or a filled one lies above an empty one, so there the state isn't a gapped ground state at this spin."], "structure_in_HSE06": {"in_words": "One Ga lies on a 4-fold site of As, with 4 Ga at 2.37 to 2.53 Å. One Se lies on a 4-fold site of As, with 4 Ga at 2.51 to 2.62 Å. Those two atoms are 4.08 Å apart.", "atoms_as_element_x_y_z_spin": ["Ga -1.42 1.46 0.00 0.24", "Se 1.43 -1.46 0.00 0.00", "Ga -0.14 0.07 1.44 0.00", "Ga -0.08 2.77 -1.47 0.04", "Ga -2.90 2.75 1.38 0.03", "Ga 2.87 -2.91 1.46 0.00", "Ga -2.91 0.02 -1.46 0.22", "Ga -0.07 -2.89 -1.47 0.00", "Ga 2.85 0.05 -1.49 0.00"]}, "spin_on_all_atoms_by_element": {"HSE06": {"As": 0.38, "Ga": 0.62, "Se": 0.0}, "DD-PBE0": {"As": 0.43, "Ga": 0.57, "Se": 0.0}, "r²SCAN": {"As": 0.42, "Ga": 0.58, "Se": 0.0}, "PBEsol": {"As": 0.47, "Ga": 0.53, "Se": 0.0}, "PBEsol on the mesh": {"As": 0.46, "Ga": 0.54, "Se": 0.0}}, "isotopes": {"⁶⁹Ga": {"I": "3/2", "γ/2π_MHz/T": 10.248, "Q_barn": 0.171, "natural_abundance_percent": 60.108, "tests_on_radicals": {"with s-like spin": {"all_electron_a_in_HSE06_MHz": 1783, "VASP's_error_percent": {"HSE06": 1, "r²SCAN": -4, "PBEsol": 1}}, "with pure p spin": {"all_electron_a_in_HSE06_MHz": -310, "VASP's_error_percent": {"HSE06": 6, "r²SCAN": 39, "PBEsol": 2}}, "VASP's_error_in_b_in_HSE06_percent": 3}}, "⁷⁷Se": {"I": "1/2", "γ/2π_MHz/T": 8.157, "natural_abundance_percent": 7.63, "tests_on_radicals": {"with s-like spin": {"all_electron_a_in_HSE06_MHz": 1098, "VASP's_error_percent": {"HSE06": 2, "r²SCAN": -3, "PBEsol": 5}}, "with pure p spin": {"all_electron_a_in_HSE06_MHz": -26.3, "VASP's_error_percent": {"HSE06": 36, "r²SCAN": 220, "PBEsol": -86}}, "VASP's_error_in_b_in_HSE06_percent": 2}}, "⁷⁵As": {"I": "3/2", "γ/2π_MHz/T": 7.315, "Q_barn": 0.314, "natural_abundance_percent": 100.0, "tests_on_radicals": {"with s-like spin": {"all_electron_a_in_HSE06_MHz": 1127, "VASP's_error_percent": {"HSE06": 2, "r²SCAN": -3, "PBEsol": 3}}, "with pure p spin": {"all_electron_a_in_HSE06_MHz": -25.0, "VASP's_error_percent": {"HSE06": 43, "r²SCAN": 218, "PBEsol": -30}}, "VASP's_error_in_b_in_HSE06_percent": 1}}}, "about_the_shells": "No symmetry was imposed on the runs. The approximate point group has those of the crystal's operations that keep the nearby atoms within 0.07 Å (0.2 Å in a flexible network, if its bonds match), and the main spins and their couplings within 15%, in HSE06 or on a mesh if one was run. Spins and tensors are averaged over it, since the supercell and its k-point often have less symmetry than the defect. Where they split like nuclei by more than that, the group found is too low. A shell is the nuclei of one element that lie about as far from the defect's middle and whose principal values match within about 5% of the largest, by symmetry or by chance. Its values are their mean, and its place, neighbours and axis are those of one of them. Only the defect's own atoms, those with the most spin and the most strongly coupled are given, and none that lies nearly as close to the defect's image in the next cell. The values are for one frozen structure, whose spin can be gathered on fewer atoms than ESR finds. A real centre that hops or tunnels between like distortions shows their average, and one on another of the host's sites may differ.", "approximate_point_group": "C1", "shells": [{"nucleus": "⁶⁹Ga", "count": 1, "role": "the defect's own and the one with the most spin in HSE06", "place_Å": "-1.43 1.46 0.00", "neighbours": "4 Ga at 2.37 to 2.53 Å", "spin_on_each_atom": {"HSE06": 0.235, "DD-PBE0": 0.208, "r²SCAN": 0.217, "PBEsol": 0.179, "PBEsol on the mesh": 0.181}, "spin_in_its_sphere_in_HSE06": {"p": 0.201, "d": 0.012}, "isotropic_a_MHz": {"DD-PBE0": -46.8, "PBEsol": -12.9, "PBEsol on the mesh": -12.5}, "axial_b_MHz": {"HSE06": 77.3, "DD-PBE0": 68.5, "r²SCAN": 74.8, "PBEsol": 58.6, "PBEsol on the mesh": 54.1}, "principal_values_in_HSE06_MHz": [-150, -149, 82.2], "axis_of_b_in_HSE06": "0.50 0.76 0.42"}, {"nucleus": "⁷⁷Se", "count": 1, "role": "the defect's own", "place_Å": "1.43 -1.46 0.00", "from_the_nearest_atom_with_the_most_spin_Å": 4.08, "neighbours": "4 Ga at 2.51 to 2.62 Å", "spin_on_each_atom": {"HSE06": 0.001, "DD-PBE0": 0.001, "r²SCAN": 0.001, "PBEsol": 0.002, "PBEsol on the mesh": 0.002}, "spin_in_its_sphere_in_HSE06": {"p": 0.001}, "isotropic_a_MHz": {"HSE06": -4.03, "DD-PBE0": -3.15, "r²SCAN": -2.08, "PBEsol": -2.39, "PBEsol on the mesh": -2.46}, "axial_b_MHz": {"HSE06": 0.79, "DD-PBE0": 1.17, "r²SCAN": 1.08, "PBEsol": 1.5, "PBEsol on the mesh": 1.01}, "principal_values_in_HSE06_MHz": [-5.09, -4.56, -2.45], "axis_of_b_in_HSE06": "0.06 0.79 0.61"}, {"nucleus": "⁶⁹Ga", "count": 1, "place_Å": "-2.91 0.02 -1.46", "from_the_nearest_atom_with_the_most_spin_Å": 2.53, "neighbours": "3 As at 2.44 to 2.46 Å and 1 Ga at 2.53 Å", "spin_on_each_atom": {"HSE06": 0.218, "DD-PBE0": 0.186, "r²SCAN": 0.197, "PBEsol": 0.158, "PBEsol on the mesh": 0.151}, "spin_in_its_sphere_in_HSE06": {"s": 0.033, "p": 0.16, "d": 0.011}, "isotropic_a_MHz": {"HSE06": 463, "DD-PBE0": 399, "r²SCAN": 388, "PBEsol": 360, "PBEsol on the mesh": 341}, "axial_b_MHz": {"HSE06": 67.5, "DD-PBE0": 57.0, "r²SCAN": 63.5, "PBEsol": 47.0, "PBEsol on the mesh": 44.4}, "principal_values_in_HSE06_MHz": [598, 396, 394], "axis_of_b_in_HSE06": "0.59 0.58 0.57"}, {"nucleus": "⁶⁹Ga", "count": 1, "place_Å": "-0.08 2.77 -1.47", "from_the_nearest_atom_with_the_most_spin_Å": 2.39, "neighbours": "1 Ga at 2.39 Å and 3 As at 2.46 to 2.50 Å", "spin_on_each_atom": {"HSE06": 0.041, "DD-PBE0": 0.04, "r²SCAN": 0.039, "PBEsol": 0.037, "PBEsol on the mesh": 0.047}, "spin_in_its_sphere_in_HSE06": {"s": 0.006, "p": 0.027, "d": 0.006}, "isotropic_a_MHz": {"HSE06": 92.2, "DD-PBE0": 84.9, "r²SCAN": 92.1, "PBEsol": 80.5, "PBEsol on the mesh": 109}, "axial_b_MHz": {"HSE06": 13.3, "DD-PBE0": 12.1, "r²SCAN": 13.0, "PBEsol": 10.6, "PBEsol on the mesh": 13.9}, "principal_values_in_HSE06_MHz": [119, 80.9, 77.1], "axis_of_b_in_HSE06": "-0.56 -0.52 0.65"}, {"nucleus": "⁷⁵As", "count": 1, "place_Å": "1.36 4.22 -0.04", "from_the_nearest_atom_with_the_most_spin_Å": 3.92, "neighbours": "4 Ga at 2.45 to 2.50 Å", "spin_on_each_atom": {"HSE06": 0.048, "DD-PBE0": 0.05, "r²SCAN": 0.051, "PBEsol": 0.049, "PBEsol on the mesh": 0.046}, "spin_in_its_sphere_in_HSE06": {"s": 0.003, "p": 0.026}, "isotropic_a_MHz": {"HSE06": 49.2, "DD-PBE0": 40.8, "r²SCAN": 54.5, "PBEsol": 38.8, "PBEsol on the mesh": 44.3}, "axial_b_MHz": {"HSE06": 18.3, "DD-PBE0": 18.8, "r²SCAN": 19.3, "PBEsol": 18.5, "PBEsol on the mesh": 16.2}, "principal_values_in_HSE06_MHz": [85.7, 31.6, 30.1], "axis_of_b_in_HSE06": "0.62 0.69 0.37", "quadrupole_coupling_eQVzz/h_MHz": {"HSE06": -12.2, "DD-PBE0": -12.1, "r²SCAN": -12.1, "PBEsol": -12.0, "PBEsol on the mesh": -9.75}, "η_in_HSE06": 0.9}, {"nucleus": "⁷⁵As", "count": 1, "place_Å": "-4.28 -1.41 0.01", "from_the_nearest_atom_with_the_most_spin_Å": 4.04, "neighbours": "4 Ga at 2.46 Å", "spin_on_each_atom": {"HSE06": 0.056, "DD-PBE0": 0.055, "r²SCAN": 0.055, "PBEsol": 0.052, "PBEsol on the mesh": 0.049}, "spin_in_its_sphere_in_HSE06": {"s": 0.002, "p": 0.029, "d": 0.001}, "isotropic_a_MHz": {"HSE06": 41.3, "DD-PBE0": 34.8, "r²SCAN": 48.0, "PBEsol": 34.1, "PBEsol on the mesh": 36.5}, "axial_b_MHz": {"HSE06": 20.8, "DD-PBE0": 20.4, "r²SCAN": 20.9, "PBEsol": 19.3, "PBEsol on the mesh": 17.2}, "principal_values_in_HSE06_MHz": [83.0, 21.9, 19.0], "axis_of_b_in_HSE06": "0.67 0.72 -0.17", "quadrupole_coupling_eQVzz/h_MHz": {"HSE06": 16.7, "DD-PBE0": 16.5, "r²SCAN": 16.1, "PBEsol": 16.0, "PBEsol on the mesh": 16.3}, "η_in_HSE06": 0.93}, {"nucleus": "⁶⁹Ga", "count": 1, "place_Å": "-0.14 0.07 1.44", "from_the_nearest_atom_with_the_most_spin_Å": 2.37, "neighbours": "1 Ga at 2.37 Å, 2 As at 2.46 to 2.47 Å and 1 Se at 2.62 Å", "spin_on_each_atom": {"HSE06": 0.004, "DD-PBE0": 0.005, "r²SCAN": 0.004, "PBEsol": 0.006, "PBEsol on the mesh": 0.009}, "spin_in_its_sphere_in_HSE06": {"s": -0.005, "p": -0.002, "d": 0.005}, "isotropic_a_MHz": {"HSE06": -74.9, "DD-PBE0": -61.7, "r²SCAN": -52.5, "PBEsol": -50.1, "PBEsol on the mesh": -41.3}, "axial_b_MHz": {"HSE06": 1.13, "DD-PBE0": 0.75, "r²SCAN": 1.0, "PBEsol": 0.54, "PBEsol on the mesh": 1.42}, "principal_values_in_HSE06_MHz": [-76.5, -75.6, -72.6], "axis_of_b_in_HSE06": "-0.59 0.80 -0.09"}, {"nucleus": "⁷⁵As", "count": 1, "place_Å": "-1.44 -1.40 -2.84", "from_the_nearest_atom_with_the_most_spin_Å": 4.03, "neighbours": "4 Ga at 2.44 to 2.47 Å", "spin_on_each_atom": {"HSE06": 0.048, "DD-PBE0": 0.047, "r²SCAN": 0.047, "PBEsol": 0.044, "PBEsol on the mesh": 0.038}, "spin_in_its_sphere_in_HSE06": {"s": 0.002, "p": 0.025, "d": 0.001}, "isotropic_a_MHz": {"HSE06": 36.0, "DD-PBE0": 29.9, "r²SCAN": 42.2, "PBEsol": 28.3, "PBEsol on the mesh": 27.8}, "axial_b_MHz": {"HSE06": 17.9, "DD-PBE0": 17.3, "r²SCAN": 17.8, "PBEsol": 16.2, "PBEsol on the mesh": 13.3}, "principal_values_in_HSE06_MHz": [71.8, 19.4, 16.8], "axis_of_b_in_HSE06": "-0.15 0.74 0.66", "quadrupole_coupling_eQVzz/h_MHz": {"HSE06": -23.2, "DD-PBE0": -24.3, "r²SCAN": -23.4, "PBEsol": -25.3, "PBEsol on the mesh": -20.5}, "η_in_HSE06": 0.66}], "agreement_between_methods": {"about": "Each is against HSE06. The overlap is 1 − Σ|s − s′|/Σ(|s| + |s′|) over all atoms, and is 1 where their spins are the same. The counts and the mean are over the shells above that have a principal value of 5 MHz or more in HSE06, and the mean is of the changes' sizes, in the principal value whose axis lies nearest to that of HSE06's largest.", "DD-PBE0": {"overlap_of_the_atoms'_spins": 0.93, "shells_with_the_same_sign_of_a": "8 of 8", "same_strongest_shell": true, "mean_change_in_the_largest_principal_value_percent": 13}, "r²SCAN": {"overlap_of_the_atoms'_spins": 0.95, "shells_with_the_same_sign_of_a": "8 of 8", "same_strongest_shell": true, "mean_change_in_the_largest_principal_value_percent": 15}, "PBEsol": {"overlap_of_the_atoms'_spins": 0.86, "shells_with_the_same_sign_of_a": "8 of 8", "same_strongest_shell": true, "mean_change_in_the_largest_principal_value_percent": 23}}, "host_crystal": {"space_group": "F-43m", "primitive_cell_Å": ["2.8340 -2.8341 0.0000", "-2.8340 0.0000 -2.8340", "2.8340 2.8341 0.0000"], "supercell_matrix": [[3, 6, 3], [3, 0, 3], [3, 0, -3]], "nearest_image_Å": 17}, "run_times": ["a rough start in PBEsol or PBEsol+U, an HSE06 relaxation, and the couplings in HSE06 and then in the three other methods, and in PBEsol on a mesh, in VASP (216 atoms): 5,527 s on 32 vCPUs (Intel Xeon)."]}